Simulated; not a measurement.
{"formula": "PtAg7", "space_group": "Fm-3m", "property": "electron–phonon coupling and superconductivity", "method": {"name": "Harmonic phonons and their coupling to the electrons by linear response in r²SCAN, without spin–orbit coupling, and then the isotropic Eliashberg equations, with an assumed μ* of 0.13, the conventional value (arXiv:cond-mat/9604124), which we take at the phonons' root mean square energy", "program": "dft", "known_error": "In our tests on 39 superconductors it gave 0.3 to 5.5 times the measured transition temperature, and typically 1.3 times, on 20 its λ was typically 1.5 times the value inferred from experiment, and a few metals that hardly superconduct, or don't, got transitions of up to 12 K."}, "notes": ["The mesh of phonons stands for a supercell 12 Å wide. The electrons' smearing of 0.4 eV, with which the phonons were calculated, can hide a weak charge-density wave. For the sums over the Fermi surface, the phonons and their coupling were interpolated onto a much denser mesh.", "Spin–orbit coupling is left out, which may matter with Pt.", "A transition temperature of zero means that none was found down to 0.1 K."], "caution": "Some of these results are doubtful; see the notes after them.", "values": {"electron_phonon_coupling_lambda": 0.1, "lambda_by_the_element_that_moves": {"Pt": 0.01, "Ag": 0.08}, "three_lowest_branches_share_of_lambda_percent": 20, "most_strongly_coupled_share_of_the_zone_that_gives_half_of_lambda_percent": 46, "superconducting_temperature_K": 0.0, "superconducting_temperature_at_other_mu_star_K": {"0.10": 0, "0.16": 0}, "superconducting_temperature_anisotropic_K": 0.0, "sommerfeld_coefficient_with_phonon_enhancement_mJ_per_K2_per_mol_of_formula_units": 4.2, "states_of_both_spins_at_fermi_level_per_eV_per_atom": 0.2, "plasma_energy_eV": 6.4, "root_mean_square_fermi_speed_1e6_m_per_s": 1.14, "coupling_weighted_logarithmic_mean_phonon_energy_meV": 12, "coupling_weighted_root_mean_square_phonon_energy_meV": 14, "lambda_times_mean_square_phonon_energy_meV2": 18, "phonon_energy_below_which_half_of_lambda_lies_meV": 13, "highest_phonon_energy_meV": 22}, "structure": {"cell": {"a": 8.146}, "sites": [["Pt", "4a", 0, 0, 0], ["Ag", "4b", 0.5, 0.5, 0.5], ["Ag", "24d", 0, 0.25, 0.25]], "relaxed_in": "r²SCAN", "starting_structure": "a calculated one from the Alexandria database"}, "ground_state": {"method": "r²SCAN", "program": "dft", "energy_above_hull_meV_per_atom": 0, "magnetic_order": "none"}, "notes_on_the_results": {"notes": ["With an eighth of the points on the mesh for the Fermi surface, λ comes out 4% lower. The full mesh's density of states is within 3% of the converged one. The phonons' own mesh wasn't refined."]}, "run_times": {"this_property": ["r²SCAN single point, 2 runs (8 atoms): 7 s (4×4×4 k-mesh) and 19 s (9×9×9 k-mesh) on 4 vCPUs (Intel Xeon).", "r²SCAN relaxation (8 atoms, 7×7×7 k-mesh, 2 steps): 14 s on 4 vCPUs (Intel Xeon).", "r²SCAN DFPT electron–phonon coupling with its ground state, Boltzmann resistivity and Eliashberg equations (8 atoms, 6×6×6 k-mesh, 2×2×2 q-mesh, 18×18×18 fine k- and q-mesh): 20 min on 16 vCPUs (Intel Xeon).", "Together these used 5.5 vCPU-hours."]}}